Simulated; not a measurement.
{"formula": "Sr3LaAg4", "space_group": "P4/mmm", "property": "relaxed structure and formation energy", "method": {"name": "r²SCAN", "program": "dft", "known_error": "On alloys and other crystals with few anions or none in our tests, it missed measured formation enthalpies by 0.05 eV per atom and volumes by 1.5% on average. Its competing phases and elements may have used any of our builds. Put on one zero, their energies agreed within 0.13 meV per atom in nine of ten, but about one magnetic run in fifty ended in another state."}, "notes": ["A learned potential took the relaxation's first steps, and DFT finished it. No distortion of lower symmetry was looked for, except any that an order of spins or orbitals brings, so the crystal may be unstable against one.", "The hull is built from a list of measured and predicted phases of these elements, in the same method. Most of those were relaxed by a learned potential and then loosely by DFT, which in a few left the potential's cell as it was.", "In our tests the cohesive energies of 22 transition metals missed by 0.4 eV per atom on average, and a compound carries its elements' errors in proportion.", "The states at the Fermi level are averaged over about 0.1 eV.", "A label such as Sr1 counts that element's sites, in the structure's order.", "The formation energy is relative to fcc Sr (ferromagnetic in r²SCAN, unlike the real metal; the moments lower that metal by about 8 meV per Sr atom), double hcp La and fcc Ag.", "Our list of phases has no other structure of this formula, so none was compared."], "structure": {"cell": {"a": 3.882, "c": 15.512}, "sites": [["Sr", "1a", 0, 0, 0], ["Sr", "2g", 0, 0, 0.2523], ["La", "1b", 0, 0, 0.5], ["Ag", "2h", 0.5, 0.5, 0.1246], ["Ag", "2h", 0.5, 0.5, 0.3879]], "relaxed_in": "r²SCAN", "before_relaxation": {"source": "a calculated one from the Alexandria database", "space_group": "P4/mmm", "cell": {"a": 3.9, "c": 15.71}, "sites": [["Sr", "1a", 0, 0, 0], ["Sr", "2g", 0, 0, 0.2532], ["La", "1b", 0, 0, 0.5], ["Ag", "2h", 0.5, 0.5, 0.1256], ["Ag", "2h", 0.5, 0.5, 0.3882]]}}, "values": {"formation_energy_eV_per_atom": -0.24, "energy_above_hull_meV_per_atom": 44, "cohesive_energy_eV_per_atom": 2.84, "band_gap_eV": 0.0, "states_at_fermi_level_per_eV_per_atom": 0.86, "unenhanced_sommerfeld_coefficient_mJ_per_K2_per_mol_of_atoms": 2.02, "density_g_per_cm3": 5.92, "volume_Å3_per_atom": 29.22, "magnetic_order": "none", "dimensions_of_bonding": 3, "is_polar": false, "nearest_neighbours_Å": {"La–Ag": 3.25, "Sr–Ag": 3.36}, "neighbours": {"Sr1": "8 Ag at 3.36 Å and 6 Sr (4 at 3.88 and 2 at 3.91 Å)", "Sr2": "8 Ag (4 at 3.38 and 4 at 3.46 Å), 1 La at 3.84 Å and 5 Sr (4 at 3.88 and 1 at 3.91 Å)", "La": "8 Ag at 3.25 Å, 2 Sr at 3.84 Å and 4 La at 3.88 Å", "Ag1": "8 Sr (4 at 3.36 and 4 at 3.38 Å)", "Ag2": "4 La at 3.25 Å, 4 Sr at 3.46 Å and 1 Ag at 3.48 Å"}, "lowest_mixture_of_other_formulas": [{"formula": "SrAg", "space_group": "Pnma", "share_of_atoms": 0.75, "formation_energy_eV_per_atom": -0.29, "structure_is_from": "the Materials Project"}, {"formula": "LaAg", "space_group": "Pnma", "share_of_atoms": 0.25, "formation_energy_eV_per_atom": -0.268, "structure_is_by_analogy": true}], "energy_above_that_mixture_meV_per_atom": 44}, "notes_on_the_results": {"notes": ["No lower state came from starting with parallel spins."]}, "run_times": {"relaxation_and_ground_state": ["The learned potential PET-MAD, first guess at the structure, which DFT may not use (8 atoms): 10 s on 4 vCPUs (AMD EPYC).", "r²SCAN single point, 5 runs (8 atoms): from 11 s (243 k-points, light settings) to 24 s (243 k-points, spin-polarised, light settings) on 4 vCPUs (AMD EPYC), summing to 87 s.", "r²SCAN relaxation (8 atoms, 196 k-points, 4 steps): 21 s on 4 vCPUs (AMD EPYC).", "r²SCAN single point with band energies (8 atoms, 196 k-points, bands at 111 k-points): 9 s on 16 vCPUs (AMD EPYC).", "Together these used 10 vCPU-minutes."]}}